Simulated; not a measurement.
{"formula": "BiAsTe3", "space_group": "P2_1/m", "property": "surface energy and band edges", "of": {"face": "(1 0 0)", "terminations": ["Te (out of AsTe), with Bi at 0.82 Å, Te at 1.53 Å, Te at 2.18 Å, Bi at 2.89 Å, AsTe at 3.74 Å and Te at 5.07 Å beneath it as cut", "As (out of AsTe), with Te at 1.30 Å, Te at 1.94 Å, AsTe at 3.27 Å and Bi at 4.12 Å beneath it as cut"]}, "method": {"name": "r²SCAN+rVV10 on a slab", "program": "dft"}, "notes": ["The cut shares one plane's atoms unevenly between the two sides, and a face that ends in a whole plane can have very different values.", "The cut breaks 6.4 As–Te (2.97 to 3.11 Å) and 2.1 Bi–Te (3.35 Å) bonds per nm², for the two new faces together.", "The slab's two sides differ, so its energy and stress are their means, and any pair of numbers is in the order of the terminations.", "The slab is bare and stoichiometric. A learned potential (PET-OMat) chose its cut.", "The values leave out spin–orbit coupling.", "The remaining notes are on the crystal's structure and ground state.", "The ground state's two gaps alone don't show whether spin–orbit coupling has inverted the bands.", "Without spin–orbit coupling, the gap in r²SCAN+rVV10 of a compound of Pb, Bi or Po can be far wider than the real one, as it is in PbTe and Bi₂Te₃.", "With spin–orbit coupling a gap in r²SCAN+rVV10 is usually too narrow, unless the bands are inverted, so it needn't be nearer the real one than the gap without."], "caution": "Some of these results are doubtful; see the notes after them.", "structure": {"cell": {"a": 7.166, "b": 4.177, "c": 11.136, "beta": 99.86}, "sites": [["Bi", "2e", 0.1469, 0.25, 0.1446], ["As", "2e", 0.2701, 0.25, 0.4955], ["Te", "2e", 0.5454, 0.25, 0.3511], ["Te", "2e", 0.7371, 0.25, 0.0292], ["Te", "2e", 0.9538, 0.25, 0.6544]], "relaxed_in": "r²SCAN+rVV10", "starting_structure": "a calculated one from the Alexandria database", "slab": {"atoms": 30, "thickness_A": 21.2, "surface_cell": {"a": 4.18, "b": 11.14, "gamma": 90.0}}}, "values": {"mean_surface_energy_J_per_m2": null, "ionisation_energy_eV": null, "electron_affinity_eV": null}, "ground_state": {"method": "r²SCAN+rVV10", "program": "dft", "energy_above_hull_meV_per_atom": 56, "magnetic_order": "none"}, "notes_on_the_results": {"notes": ["As cut, the slab seems to have an electric field inside, from a polar cut or from charge that passes between its sides, and it wasn't relaxed. Another termination of this face needn't have one. Such a field tilts a slab's levels, and makes its energy depend on its thickness. So its figures are unreliable, and none is given as a value."], "on_the_method": {"known_error": "None applies, since it gives no value."}}, "run_times": {"this_property": ["The learned potential PET-OMat, first guess at the structure, which DFT may not use (10 atoms): 8 s on 4 vCPUs (Intel Xeon).", "The learned potential PET-OMat, screening and relaxations of candidate slabs, 3 runs (at most 128 atoms): from 64 s (1 face) to 4.9 min (14 faces) on 16 vCPUs (AMD EPYC), summing to 7.1 min.", "r²SCAN+rVV10 relaxation in a fixed cell (20 atoms, 12 k-points, cell with vacuum, 5 steps): 54 s on 4 vCPUs (Intel Xeon 6975P-C).", "r²SCAN+rVV10 relaxation in a fixed cell, 5 runs (12 k-points, cell with vacuum): from 26 s (20 atoms, 9 steps) to 2.6 min (50 atoms, 5 steps) on 16 vCPUs, summing to 5.5 min.", "r²SCAN+rVV10 single point, 9 runs: from 16 s (10 atoms, 105 k-points) to 92 s (30 atoms, 14 k-points, cell with vacuum) on 4 vCPUs (Intel Xeon), summing to 6.2 min.", "r²SCAN+rVV10 single point, 10 runs: from 16 s (30 atoms, 21 k-points, cell with vacuum) to 2.3 min (60 atoms, 35 k-points, cell with vacuum) on 16 vCPUs (Intel Xeon), summing to 9.1 min.", "r²SCAN+rVV10 single point with band energies, 3 runs (bands at 21 k-points, cell with vacuum): from 39 s (30 atoms, 21 k-points) to 2.2 min (50 atoms, 14 k-points) on 16 vCPUs (Intel Xeon), summing to 3.8 min.", "r²SCAN+rVV10 single point with band energies (10 atoms, 70 k-points, bands at 1 k-point): 13 s on 4 vCPUs (Intel Xeon).", "HSE06 single point with band energies (10 atoms, 70 k-points, bands at 9 k-points): 37 s on 32 vCPUs (AMD EPYC).", "HSE06 single point, 3 runs (cell with vacuum): from 74 s to 1.9 min (both of those: 20 atoms, 8 k-points) on 16 vCPUs (Intel Xeon), summing to 4.5 min.", "Together these used 8.8 vCPU-hours.", "These runs were for 5 cuts of its faces together."]}}